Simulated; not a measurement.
{"formula": "Mg15Hf", "space_group": "P-6m2", "property": "Bader charges", "method": {"name": "r²SCAN, with Bader's analysis of the density", "program": "our DFT code", "known_error": "In our tests on over 100 crystals, our DFT code's and VASP's mean charges of an element differed by 0.01 e in the median, and by about 0.3 e at most, in perchlorates, where our DFT code's match a calculation with all the electrons."}, "notes": ["Sites are numbered by element in the order of the structure's list, and are given only where an element's atoms differ by 0.05 e or more.", "A Bader charge is not an oxidation state: in a salt it's usually smaller, and in an alloy it also counts how the atoms share the space.", "Our own script averages the atoms' charges, and gives any maximum of the density on a bond between two like atoms of a non-metal or metalloid to those atoms.", "Electrons between the atoms, as in an electride, count as an atom's unless the density has a maximum there.", "The values leave out spin–orbit coupling."], "structure": {"cell": {"a": 6.383, "c": 10.16}, "sites": [["Mg", "1a", 0, 0, 0], ["Mg", "2h", "1/3", "2/3", 0.2548], ["Mg", "3j", 0.4994, 0.5006, 0], ["Mg", "3k", 0.5033, 0.4967, 0.5], ["Mg", "6n", 0.8363, 0.1637, 0.2521], ["Hf", "1b", 0, 0, 0.5]], "relaxed_in": "r²SCAN", "starting_structure": "a calculated one from the Alexandria database"}, "values": {"mean_charges_e": {"Mg": 0.44, "Hf": -6.65}, "charges_of_unlike_sites_e": {"Mg1": -1.22, "Mg2": 0.07, "Mg3": 0.08, "Mg4": 0.93, "Mg5": 0.79}, "mean_basin_volumes_Å3": {"Mg": 18.0, "Hf": 88.7}}, "ground_state": {"method": "r²SCAN", "program": "our DFT code", "energy_above_hull_meV_per_atom": 44, "magnetic_order": "none"}, "run_times": {"this_property": ["Our DFT code, r²SCAN single point with Bader charges (16 atoms, 847 k-points): 44 s on 16 vCPUs (AMD EPYC)."]}}